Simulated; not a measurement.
{"formula": "Er6Cu16Al7", "space_group": "Fm-3m", "property": "plasma frequency and Fermi velocity", "method": {"name": "r²SCAN", "program": "Our DFT code and BoltzTraP2 26.3.1", "known_error": "In our tests on 28 metals, its plasma frequencies missed the measured ones by 13% in the median and were mostly too high, most of all in the magnets Fe and FeSn, at 1.7 and 2.6 times the measured."}, "notes": ["BoltzTraP2 interpolated the bands from 752 irreducible k-points. The sums over the Fermi surface are at 300 K, without spin–orbit coupling. The plasma frequency is Drude's, unscreened. All electrons are taken to have one mean free path λ, which isn't calculated. Correlations that make electrons heavier are left out.", "The remaining notes are on the crystal's structure and ground state.", "Er is calculated as trivalent, with its 4f electrons held in the core, so their moment and levels are left out. Its PAW file is pslibrary's, regenerated with an added f projector that was set by agreement with VASP."], "structure": {"cell": {"a": 12.169}, "sites": [["Er", "24e", 0.2873, 0, 0], ["Cu", "32f", 0.122, 0.122, 0.122], ["Cu", "32f", 0.3267, 0.3267, 0.3267], ["Al", "4a", 0, 0, 0], ["Al", "24d", 0, 0.25, 0.25]], "relaxed_in": "r²SCAN", "starting_structure": "a calculated one from the Materials Project"}, "values": {"plasma_frequency_eV": 2.3, "rms_fermi_velocity_1e5_m_per_s": 2.75, "resistivity_times_mean_free_path_1e-16_ohm_m2": 28.2}, "ground_state": {"method": "r²SCAN", "program": "our DFT code", "energy_above_hull_meV_per_atom": 0, "magnetic_order_without_4f_moments": "none"}, "notes_on_the_results": {"notes": ["On their own k-mesh, these sums have 0.42 states per eV and atom at the Fermi level."]}, "run_times": {"this_property": ["Our DFT code, r²SCAN single point with band energies, 12 runs (29 atoms, 5×5×5 k-mesh): from 16 s (bands at 16 k-points) to 3.0 min (bands at 320 k-points) on 16 vCPUs, summing to 20 min.", "BoltzTraP2, band interpolation and Boltzmann transport, 6 runs (29 atoms, 10 bands): from 3 s (16 irreducible k-points) to 16 s (752 irreducible k-points) on 4 vCPUs (Intel Xeon), summing to 36 s.", "Together these used 5.4 vCPU-hours."]}}